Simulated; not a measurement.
{"formula": "La3Ni2RhPt6", "space_group": "R-3m", "property": "relaxed structure and formation energy", "method": {"name": "r²SCAN", "program": "our DFT code", "known_error": "On magnetic metals in our tests, it missed measured formation enthalpies by 0.08 eV per atom and volumes by 2% on average. Its competing phases and elements may have used any of our builds. Put on one zero, their energies agreed within 0.13 meV per atom in nine of ten, but about one magnetic run in fifty ended in another state."}, "notes": ["A learned potential took the relaxation's first steps, and DFT finished it. No distortion of lower symmetry was looked for, except any that an order of spins or orbitals brings, so the crystal may be unstable against one.", "The values with spin–orbit coupling rest on a further run, with no atom moved and the spins started along c. All the others leave it out. In our tests on six compounds, our DFT code and VASP differed by 0.01 eV per atom on average in the coupling's effect on the formation energy.", "The hull is built from a list of measured and predicted phases of these elements, in the same method. Most of those were relaxed by a learned potential and then loosely by DFT, which in a few left the potential's cell as it was.", "In our tests the cohesive energies of 22 transition metals missed by 0.4 eV per atom on average, and a compound carries its elements' errors in proportion.", "The states at the Fermi level are averaged over about 0.1 eV.", "A label such as La1 counts that element's sites, in the structure's order.", "The formation energy is relative to double hcp La, ferromagnetic fcc Ni, fcc Rh and fcc Pt.", "Our list of phases has no other structure of this formula, so none was compared.", "r²SCAN can give a metal moments that are too large, or that the real one lacks, and can choose the wrong order."], "structure": {"cell": {"a": 5.418, "c": 25.889}, "sites": [["La", "3a", 0, 0, 0], ["La", "6c", 0, 0, 0.1406], ["Ni", "6c", 0, 0, 0.333], ["Rh", "3b", 0, 0, 0.5], ["Pt", "18h", 0.1661, 0.8339, 0.2547]], "relaxed_in": "r²SCAN", "before_relaxation": {"source": "a calculated one from the Open Quantum Materials Database", "space_group": "R-3m", "cell": {"a": 5.437, "c": 26.075}, "sites": [["La", "3a", 0, 0, 0], ["La", "6c", 0, 0, 0.1406], ["Ni", "6c", 0, 0, 0.3331], ["Rh", "3b", 0, 0, 0.5], ["Pt", "18h", 0.1658, 0.8342, 0.2538]]}}, "values": {"formation_energy_eV_per_atom": -0.892, "energy_above_hull_meV_per_atom": 10, "cohesive_energy_eV_per_atom": 5.94, "band_gap_eV": 0.0, "states_at_fermi_level_per_eV_per_atom": 0.59, "unenhanced_sommerfeld_coefficient_mJ_per_K2_per_mol_of_atoms": 1.39, "density_g_per_cm3": 13.68, "volume_Å3_per_atom": 18.28, "magnetic_order": "antiferromagnetic", "kind_of_order_is_decided_in_this_method": true, "net_moment_μB_per_formula_unit": 0.0, "formation_energy_with_spin_orbit_eV_per_atom": -0.88, "band_gap_with_spin_orbit_eV": 0.0, "states_at_fermi_level_with_spin_orbit_per_eV_per_atom": 0.61, "dimensions_of_bonding": 3, "is_polar": false, "nearest_neighbours_Å": {"Ni–Pt": 2.56, "Rh–Pt": 2.77, "La–Ni": 3.13, "La–Pt": 3.15}, "neighbours": {"La1": "6 Ni at 3.13 Å, 12 Pt at 3.39 Å and 2 La at 3.64 Å", "La2": "9 Pt (6 at 3.15 and 3 at 3.34 Å), 3 Rh at 3.20 Å and 4 La (3 at 3.41 and 1 at 3.64 Å)", "Ni": "6 Pt (3 at 2.56 and 3 at 2.58 Å), 3 La at 3.13 Å and 3 Ni at 3.13 Å", "Rh": "6 Pt at 2.77 Å and 6 La at 3.20 Å [icosahedron]", "Pt": "2 Ni at 2.56 and 2.58 Å, 4 Pt (2 at 2.70 and 2 at 2.72 Å), 1 Rh at 2.77 Å and 5 La (2 at 3.15, 1 at 3.34 and 2 at 3.39 Å) [icosahedron]"}, "lowest_mixture_of_other_formulas": [{"formula": "La7Pt16", "space_group": "I-42m", "share_of_atoms": 0.497, "formation_energy_eV_per_atom": -1.148, "structure_is_by_analogy": true}, {"formula": "LaNi3Pt2", "space_group": "Cmmm", "share_of_atoms": 0.333, "formation_energy_eV_per_atom": -0.605, "structure_is_by_analogy": true}, {"formula": "LaRh2Pt", "space_group": "R-3m", "share_of_atoms": 0.161, "formation_energy_eV_per_atom": -0.751, "structure_is_from": "OQMD"}, {"formula": "LaRhPt", "space_group": "Imma", "share_of_atoms": 0.009, "formation_energy_eV_per_atom": -0.974, "structure_is_by_analogy": true}], "energy_above_that_mixture_meV_per_atom": 10}, "run_times": {"relaxation_and_ground_state": ["The learned potential PET-OMat, first guess at the structure, which DFT may not use (12 atoms): 11 s on 4 vCPUs (AMD EPYC).", "Our DFT code, r²SCAN single point, 5 runs (12 atoms): from 14 s (49 k-points, spin-polarised) to 21 s (196 k-points, spin-polarised, light settings) on 4 vCPUs (AMD EPYC), summing to 87 s.", "Our DFT code, r²SCAN single point, 8 runs (spin-polarised): from 20 s (12 atoms, 500 k-points) to 3.0 min (48 atoms, 64 k-points, light settings) on 16 vCPUs (AMD EPYC), summing to 7.5 min.", "Our DFT code, r²SCAN relaxation (12 atoms, 196 k-points, spin-polarised, 5 steps): 41 s on 16 vCPUs (AMD EPYC).", "Our DFT code, r²SCAN single point (12 atoms, 196 k-points, spin-polarised, light settings): 1.9 min on 4 vCPUs (AMD EPYC).", "Our DFT code, r²SCAN single point, 2 runs (24 atoms, spin-polarised, light settings): 44 s (98 k-points) and 1.8 min (100 k-points) on 16 vCPUs (AMD EPYC).", "Our DFT code, r²SCAN single point with band energies (24 atoms, 256 k-points, bands at 88 k-points, spin-polarised): 91 s on 16 vCPUs (AMD EPYC).", "Our DFT code, r²SCAN single point with density of states (24 atoms, 64 k-points, 512-point k-mesh for the density of states, spin-polarised): 41 s on 16 vCPUs (AMD EPYC).", "Our DFT code, r²SCAN+SOC single point with density of states (24 atoms, 64 k-points, 512-point k-mesh for the density of states): 2.4 min on 16 vCPUs (AMD EPYC).", "Together these used 4.3 vCPU-hours."]}}